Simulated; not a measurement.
{"formula": "C11H15NO2", "space_group": "P2_1", "property": "effective masses", "method": {"name": "r²SCAN+rVV10 without spin–orbit coupling or phonons, as the bare bands' conductivity masses, averaged over each edge's carriers at 300 K", "program": "The DFT code and BoltzTraP2 26.3.1"}, "notes": ["A carrier's mass is the harmonic mean over directions.", "The distance to the next band is the least at one k-point, among the states within 0.1 eV of the edge.", "A density-of-states mass gives the effective density of states at 300 K, and can lie under the conductivity mass where a band isn't parabolic.", "Values are capped at 50 mₑ. A heavier mass is only rough, and the interpolation's noise can make it far too light.", "Coordinates of k are in the reciprocal axes of the conventional cell.", "The remaining notes are on the crystal's structure and ground state.", "In a crystal of molecules, the gap in r²SCAN+rVV10 was typically 35 to 45% narrower than by G₀W₀ in our tests."], "structure": {"cell": {"a": 5.741, "b": 6.615, "c": 12.637, "beta": 98.27}, "sites": [["C", "2a", 0.038, 0, 0.3858], ["C", "2a", 0.0404, 0.2242, 0.1147], ["C", "2a", 0.0354, 0.608, 0.7089], ["C", "2a", 0.0976, 0.4971, 0.5322], ["C", "2a", 0.2228, 0.7517, 0.9131], ["C", "2a", 0.2471, 0.7199, 0.7186], ["C", "2a", 0.2674, 0.0691, 0.8019], ["C", "2a", 0.3113, 0.6002, 0.5428], ["C", "2a", 0.3251, 0.8429, 0.8181], ["C", "2a", 0.3826, 0.7099, 0.6355], ["C", "2a", 0.4079, 0.169, 0.7235], ["H", "2a", 0.0372, 0.4111, 0.4604], ["H", "2a", 0.1116, 0.1574, 0.0473], ["H", "2a", 0.0784, 0.0873, 0.7729], ["H", "2a", 0.119, 0.3757, 0.1281], ["H", "2a", 0.2018, 0.9156, 0.3933], ["H", "2a", 0.2565, 0.0389, 0.2235], ["H", "2a", 0.2553, 0.8517, 0.9825], ["H", "2a", 0.3, 0.31, 0.8997], ["H", "2a", 0.3803, 0.3321, 0.7236], ["H", "2a", 0.3506, 0.1158, 0.6423], ["H", "2a", 0.4212, 0.5959, 0.4801], ["H", "2a", 0.404, 0.6374, 0.2544], ["H", "2a", 0.4607, 0.587, 0.9993], ["H", "2a", 0.4508, 0.2903, 0.3558], ["H", "2a", 0.5171, 0.8337, 0.8375], ["O", "2a", 0.3187, 0.1625, 0.9048], ["O", "2a", 0.3314, 0.561, 0.9408], ["N", "2a", 0.0914, 0.0938, 0.2069]], "relaxed_in": "r²SCAN+rVV10", "starting_structure": "a measured one from the Crystallography Open Database"}, "values": {"electron_mass_mₑ": 4.3, "electron_masses_by_direction_mₑ": {"along a": 2.4, "along b": 3.7, "normal to the ab plane": "over 50"}, "electron_density_of_states_mass_mₑ": 4.0, "effective_density_of_conduction_states_at_300_K_per_cm3": 2e+20, "conduction_bottom_at": "zone-boundary point k = (0.5, 0, −0.5)", "distance_to_the_next_conduction_band_eV": 0.15, "hole_mass_mₑ": 14, "hole_masses_by_direction_mₑ": {"at 3° from a": 6.7, "along b": 23, "at 3° from the normal to the ab plane": "over 50"}, "hole_density_of_states_mass_mₑ": 10, "effective_density_of_valence_states_at_300_K_per_cm3": 7.9e+20, "valence_top_at": "zone-boundary point k = (0.5, 0, −0.5)", "distance_to_the_next_valence_band_eV": 0.0}, "ground_state": {"method": "r²SCAN+rVV10", "program": "dft", "energy_above_hull_meV_per_atom": 141, "magnetic_order": "none"}, "notes_on_the_results": {"notes": ["Electrons, whose edge lies at the zone-boundary point k = (0.5, 0, −0.5): 2.37 mₑ along a, 3.69 along b and 94 normal to the ab plane, with a harmonic mean of 4.26. Their density-of-states mass, with all bands and valleys, is 3.99 mₑ. At the edge's own wavevector, the next band lies 0.28 eV higher. Among the states within 0.1 eV of the edge, that vertical distance falls to about 0.15 eV.", "Holes, whose edge lies at the zone-boundary point k = (0.5, 0, −0.5): 6.74 mₑ at 3° from a, 22.6 along b and 55 at 3° from the normal to the ab plane, with a harmonic mean of 14.2. Their density-of-states mass, with all bands and valleys, is 9.99 mₑ. At the edge's own wavevector, the next band lies 0.13 eV lower. Among the states within 0.1 eV of the edge, that vertical distance falls to zero."], "on_the_method": {"known_error": "We have no test on crystals of molecules or on bands as narrow as its electrons' and holes', whose masses depend strongly on the functional, and whose real carriers often hop as small polarons."}}, "run_times": {"this_property": ["r²SCAN+rVV10 single point with band energies, 5 runs (58 atoms, 24 k-points): from 15 s (bands at 22 k-points) to 67 s (bands at 320 k-points) on 16 vCPUs (AMD EPYC), summing to 3.3 min.", "BoltzTraP2, band interpolation and Boltzmann transport (58 atoms, 4 bands, 186 irreducible k-points): 5 s on 4 vCPUs (AMD EPYC).", "Together these used 54 vCPU-minutes."]}}